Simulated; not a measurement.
{"formula": "Ca2Rh3AuSn4", "space_group": "P-4m2", "property": "Mössbauer parameters", "of": {"nucleus": "197Au"}, "method": {"name": "r²SCAN", "program": "dft", "known_error": "Those of linear gold(I) were 11 to 38% too small, and those of square-planar gold(III) up to 1.9 mm/s off, most of all where the measured one is near zero."}, "notes": ["Spin–orbit coupling is left out, which can move the gradients at and beside Au and Sn. In our tests it moved some heavy elements' by next to nothing, and Bi's in Bi₂Se₃ by over half.", "The line was fitted to shifts from −1.47 to +2.45 mm/s, so one outside that range may be further off."], "values": {"sites": {"Au": {"isomer_shift_mm_per_s": null, "quadrupole_splitting_mm_per_s": 1.24, "Vzz_1e21_V_per_m2": 11.7, "asymmetry": 0, "Vzz_axis": "along c"}}}, "structure": {"cell": {"a": 4.526, "c": 10.742}, "sites": [["Ca", "2g", 0, 0.5, 0.248], ["Rh", "1a", 0, 0, 0], ["Rh", "2g", 0, 0.5, 0.6272], ["Au", "1b", 0.5, 0.5, 0], ["Sn", "1c", 0.5, 0.5, 0.5], ["Sn", "1d", 0, 0, 0.5], ["Sn", "2g", 0, 0.5, 0.8661]], "relaxed_in": "r²SCAN", "starting_structure": "a calculated one from the Alexandria database"}, "ground_state": {"method": "r²SCAN", "program": "dft", "energy_above_hull_meV_per_atom": 90, "magnetic_order": "none"}, "notes_on_the_results": {"notes": ["The parameters are for atoms at rest. Velocities are for the γ ray of 77.3 keV. The splitting has the sign of eQVzz, for the ground level's tabulated quadrupole moment Q of +547 mb (Stone, IAEA, INDC(NDS)-0833, 2021).", "At Au the isomer shift comes out as +2.87 mm/s.", "By Löwdin's projections in the DFT code, Au's d orbitals hold 9.63 electrons, and dxy + dx²−y² − (dxz + dyz)/2 − dz² is −0.01, with z along the axis of Vzz. These counts move charge from anions to cations, so they compare only between sites with like neighbours, and to about 0.03 electron. A positive imbalance makes Vzz more positive, but uneven p orbitals, which aren't counted, often outweigh it.", "The isomer shift is against a source in Pt, from the density at the nucleus by a straight line that is fitted to the measured shifts of 12 sites. It misses those by nearly a fifth of their range, so the shift isn't given as a value."]}, "run_times": {"this_property": ["r²SCAN single point with electric field gradients (10 atoms, 1,800 k-points): 6.8 min on 4 vCPUs (Intel Xeon).", "r²SCAN single point with electric field gradients on a coarser k-mesh as a check (10 atoms, 784 k-points): 48 s on 4 vCPUs (Intel Xeon).", "r²SCAN single point (10 atoms, 384 k-points): 48 s on 4 vCPUs (Intel Xeon).", "Together these used 34 vCPU-minutes."]}}